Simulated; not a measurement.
{"formula": "Bi2AuPuO8", "space_group": "P-1", "property": "relaxed structure and formation energy", "method": {"name": "r²SCAN", "program": "dft", "known_error": "On compounds of Pa to Cm in our tests, with or without rVV10, it missed over 50 measured formation enthalpies by 0.07 to 0.08 eV per atom and 147 volumes by 2.2% on average."}, "notes": ["A learned potential took the relaxation's first steps, and DFT finished it. No distortion of lower symmetry was looked for, except any that an order of spins or orbitals brings, so the crystal may be unstable against one.", "The values with spin–orbit coupling rest on a further run, with no atom moved and the spins started along c. All the others leave it out. With Pa to Cm we haven't tested the coupling's effect on the formation energy against measurement, and it can differ much between functionals and between programs.", "The hull is built from a list of measured and predicted phases of these elements, in the same method. Most of those were relaxed by a learned potential and then loosely by DFT, which in a few left the potential's cell as it was.", "In our tests the cohesive energies of 22 transition metals missed by 0.4 eV per atom on average, and a compound carries its elements' errors in proportion.", "In our tests the cohesive energies of Th to Cm missed by up to 1 eV per atom.", "Without spin–orbit coupling, which lowers free atoms of Tl, Pb, Bi and Po, the cohesive energy is too high.", "The density takes Pu's mass number as 244.", "A label such as O1 counts that element's sites, in the structure's order.", "Our list of phases has no other structure of this formula, so none was compared.", "A partly filled 5f shell has several states in r²SCAN, and a calculation can end in one that is up to 0.1 eV per atom above the lowest, with another gap and another ranking of the magnetic orders.", "The moments on plutonium are the spins alone, without the orbital moment, which opposes the spin and is usually as large or larger. The real moments on plutonium, and their order, may be quite different, or they may vanish.", "Plutonium has no stable isotope, so this crystal is radioactive.", "With spin–orbit coupling a gap in r²SCAN is usually too narrow, so it needn't be nearer the real one than the gap without.", "r²SCAN can choose the wrong magnetic order, or give one to a crystal that really has none."], "caution": "Some of these results are doubtful; see the notes after them.", "values": {"formation_energy_eV_per_atom": -1.463, "energy_above_hull_meV_per_atom": 35, "cohesive_energy_eV_per_atom": 4.29, "band_gap_eV": 1.1, "gap_is_direct": false, "least_direct_gap_eV": 1.27, "density_g_per_cm3": 9.22, "volume_Å3_per_atom": 14.81, "magnetic_order": "ferromagnetic", "kind_of_order_is_decided_in_this_method": false, "net_moment_μB_per_formula_unit": 1.0, "formation_energy_with_spin_orbit_eV_per_atom": -1.434, "band_gap_with_spin_orbit_eV": 0.96, "dimensions_of_bonding": 3, "is_polar": false, "nearest_neighbours_Å": {"Pu–O": 1.85, "Au–O": 2.0, "Bi–O": 2.17}, "neighbours": {"Bi": "7 O (4 at 2.17 to 2.37 and 3 at 2.77 to 2.82 Å) [1 more O at 3.36 Å]", "Au": "4 O at 2.00 Å [AuO₄ square]", "Pu": "6 O (2 at 1.85, 2 at 1.90 and 2 at 2.39 Å) [PuO₆ octahedron, uneven bonds, angles 84 to 96°]", "O1": "1 Pu at 1.85 Å and 2 Bi at 2.77 and 2.82 Å", "O2": "1 Au at 2.00 Å, 1 Bi at 2.17 Å and 1 Pu at 2.39 Å", "O3": "1 Au at 2.00 Å and 2 Bi at 2.17 and 2.30 Å", "O4": "1 Pu at 1.90 Å and 2 Bi at 2.37 and 2.80 Å"}, "shortest_distances_of_other_pairs_Å": {"Bi–Bi": 3.58, "Bi–Pu": 3.65, "Bi–Au": 3.65, "Au–Pu": 3.73}, "lowest_mixture_of_other_formulas": [{"formula": "Bi4Au2O9", "space_group": "Pbca", "share_of_atoms": 0.625, "formation_energy_eV_per_atom": -0.959, "structure_is_from": "the Materials Project"}, {"formula": "PuO2", "space_group": "Fm-3m", "share_of_atoms": 0.25, "formation_energy_eV_per_atom": -3.581, "structure_is_from": "the Materials Project"}, {"formula": "O2", "space_group": "C2/m", "share_of_atoms": 0.125, "formation_energy_eV_per_atom": -0.028, "structure_is_from": "the Materials Project"}], "energy_above_that_mixture_meV_per_atom": 35}, "structure": {"cell": {"a": 4.765, "b": 5.035, "c": 7.451, "alpha": 86.48, "beta": 90.67, "gamma": 84.88}, "sites": [["Bi", "2i", 0.425, 0.4758, 0.7657], ["Au", "1a", 0, 0, 0], ["Pu", "1b", 0, 0, 0.5], ["O", "2i", 0.1049, 0.2916, 0.3624], ["O", "2i", 0.1917, 0.1237, 0.7769], ["O", "2i", 0.277, 0.6762, 0.0211], ["O", "2i", 0.3368, 0.7935, 0.4442]], "relaxed_in": "r²SCAN", "before_relaxation": {"source": "a calculated one from the Alexandria database", "space_group": "P-1", "cell": {"a": 4.871, "b": 5.147, "c": 7.438, "alpha": 85.37, "beta": 89.04, "gamma": 85.04}, "sites": [["Bi", "2i", 0.4344, 0.4733, 0.7621], ["Au", "1a", 0, 0, 0], ["Pu", "1b", 0, 0, 0.5], ["O", "2i", 0.1299, 0.2776, 0.3527], ["O", "2i", 0.1766, 0.1317, 0.7648], ["O", "2i", 0.2896, 0.6901, 0.0165], ["O", "2i", 0.3351, 0.7743, 0.4578]]}}, "notes_on_the_results": {"notes": ["The lowest orders that were compared lie within 1 meV per magnetic atom of each other, so in this method the crystal would order only below about 10 K, if at all, unless other pairs of spins couple more strongly.", "Through its 7 O, Bi shares edges with 2 Bi and 1 Pu, and corners with 2 Bi, 3 Au and 3 Pu. Through its 4 O, Au shares corners with 6 Bi and 2 Pu. Through its 6 O, Pu shares edges with 2 Bi, and corners with 6 Bi and 2 Au.", "The formation energy is relative to rhombohedral Bi, fcc Au, distorted δ-Pu (not its usual form, antiferromagnetic in r²SCAN, unlike the real metal) and O₂ molecules.", "The magnetic order is undecided, since the lowest states are too close to rank with confidence.", "The gap depends on the order: in r²SCAN and on the same k-points, another state, with opposed spins and no net moment, has a gap that is 0.08 eV wider.", "The band gap runs from the top of the valence bands at a point near k = (0.33, 0.52, 0.23) in the minority spin to the bottom of the conduction bands at the zone-boundary point k = (0.5, 0.5, 0.5) in the other. The least direct gap within one spin lies at a point near k = (0.36, 0.52, 0.33). r²SCAN puts the filled 5f levels of plutonium too high and the empty ones too low, so the real gap may be much wider than r²SCAN's, as it was by 1.5 to 2 eV in our tests of three dioxides. Here k is in the reciprocal axes of the conventional cell.", "Spin–orbit coupling changes the gap by at most a third, and on average narrows the direct gaps by under a third of the least one, so the bands are taken not to be inverted by it."]}, "run_times": {"relaxation_and_ground_state": ["The learned potential PET-OMat, first guess at the structure, which DFT may not use (12 atoms): 8 s on 4 vCPUs (Intel Xeon).", "r²SCAN single point, 4 runs (12 atoms): from 15 s (60 k-points, light settings) to 41 s (64 k-points, spin-polarised, light settings) on 4 vCPUs (Intel Xeon), summing to 2.2 min.", "r²SCAN single point, 18 runs (spin-polarised): from 12 s (24 atoms, 32 k-points, light settings) to 94 s (24 atoms, 112 k-points) on 16 vCPUs, summing to 10 min.", "r²SCAN relaxation (12 atoms, 100 k-points, spin-polarised, 11 steps): 63 s on 16 vCPUs (AMD EPYC).", "r²SCAN single point with band energies, 3 runs (12 atoms, 224 k-points, spin-polarised): from 18 s (bands at 30 k-points) to 62 s (bands at 178 k-points) on 16 vCPUs, summing to 2.0 min.", "r²SCAN single point with band energies (12 atoms, 36 k-points, bands at 19 k-points, spin-polarised): 46 s on 4 vCPUs (Intel Xeon).", "r²SCAN+SOC single point with band energies, 2 runs (12 atoms, 36 k-points): 53 s (bands at 19 k-points) and 5.9 min (with a search for the band edges over many further k-points) on 16 vCPUs (Intel Xeon).", "Together these used 5.5 vCPU-hours."]}}